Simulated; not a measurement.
{"formula": "Mn2VAl", "space_group": "Fm-3m", "property": "relaxed structure and ground state", "method": {"name": "rVV10", "program": "VASP 6.6.1", "in_general": "The crystal is relaxed with density functional theory in VASP, a plane-wave PAW code, using rVV10, a nonlocal van der Waals functional, with spin. DFT starts from a learned potential's guess (PET-MAD or PET-OMat) where that lies near the starting structure, and from the starting structure too where the guess goes far. A few collinear magnetic orders are tried wherever a moment survives, and the relaxation keeps the starting symmetry unless such an order lowers it. All this is at 0 K, for perfectly ordered crystals, without zero-point energy, spin–orbit coupling or a Hubbard U. VASP gives the energies, forces and stresses, and our own optimiser moves the atoms and the cell, with the stress corrected for the finite cutoff.", "caveats": ["This functional's exchange is a GGA's, which makes a magnetic insulator's gap far too narrow, or closes it. In our test rev-vdW-DF2 gave NiCl₂ 1.0 eV, where HSE06 gave 4.2."]}, "notes": ["This functional's exchange is a GGA's, which makes a magnetic insulator's gap far too narrow, or closes it. In our test rev-vdW-DF2 gave NiCl₂ 1.0 eV, where HSE06 gave 4.2."], "values": {"volume_Å3_per_atom": 12.35, "density_g_per_cm3": 6.31, "formation_energy_eV_per_atom": -0.334, "band_gap_eV": 0.0, "magnetic_order": "ferrimagnetic", "net_spin_moment_μB_per_formula_unit": 1.99, "largest_atomic_spin_moment_μB": 1.32}, "structure": {"cell": {"a": 5.825}, "sites": [["Mn", "8c", 0.25, 0.25, 0.25], ["V", "4a", 0, 0, 0], ["Al", "4b", 0.5, 0.5, 0.5]], "relaxed_in": "rVV10", "starting_structure": "a calculated one from the Materials Project", "before_relaxation": {"space_group": "Fm-3m", "cell": {"a": 6.061}, "sites": [["Mn", "8c", 0.25, 0.25, 0.25], ["V", "4a", 0, 0, 0], ["Al", "4b", 0.5, 0.5, 0.5]]}}, "notes_on_the_results": {"notes": ["Relaxed Mn₂VAl: space group Fm-3m, 4 atoms in the primitive cell, 12.35 Å³ per atom, 6.31 g/cm³", "Neighbours: Mn has 4 V at 2.52 Å, 4 Al at 2.52 Å and 6 Mn at 2.91 Å. V has 8 Mn at 2.52 Å and 6 Al at 2.91 Å. Al has 8 Mn at 2.52 Å and 6 V at 2.91 Å.", "Formation energy: −0.334 eV per atom, from antiferromagnetic γ-Mn (space group I4/mmm, not its usual form), bcc V (space group Im-3m) and fcc Al (space group Fm-3m).", "Magnetism: ferrimagnetic, with a net moment of 1.99 μB per formula unit (μ₀M = 0.469 T). Spins are opposed in all of the Mn–V pairs at 2.52 Å and in none of the Mn–Mn pairs at 2.91 Å. The moments within atomic spheres, whose radii are about 0.4 of each atom's shortest bond and so grow with it, are Mn 1.32, V −0.65 μB.", "This is the lowest state found from 14 collinear starts. On the structure relaxed from parallel spins, rougher runs with fewer k-points give the states these energies in meV per Mn or V atom, by the share of pairs that are opposed: this order (all of Mn–V at 2.52 Å and none of Mn–Mn at 2.91 Å), 0; 3/4 of Mn–V at 2.52 Å and half of Mn–Mn at 2.91 Å (1.0 μB on Mn and 0.2 μB on V), +47; 2/3 of Mn–Mn at 2.91 Å (0.8 μB on Mn and no moment on V), +55. Some spins of a parallel start turned over by themselves, so there is no relaxed parallel state to compare with. The list leaves out further states, from +64 up.", "Band gap (rVV10): none, so it is a metal. The density of states at the Fermi level, averaged over about 0.1 eV, is 0.75 per eV per atom. Its spin polarisation is 95%, in favour of the minority spin. It isn't a half-metal: the majority spin has a gap of 0.38 eV, but the Fermi level lies 0.08 eV below it."]}, "run_times": {"this_calculation": ["VASP, rVV10 single point, 16 runs: from 29 s (4 atoms, 5×5×5 k-mesh, spin-polarised, light settings) to 2.9 min (8 atoms, 256 k-points, spin-polarised, light settings) on 16 vCPUs, summing to 23 min.", "The learned potential PET-OMat, finite-difference Hessian to precondition DFT's relaxation, 4 runs: from 13 s (8 atoms) to 16 s (4 atoms) on 4 vCPUs (AMD EPYC), summing to 58 s.", "VASP, rVV10 relaxation, 4 runs (spin-polarised, 3 steps): from 1.8 min (4 atoms, 7×7×7 k-mesh) to 8.1 min (8 atoms, 490 k-points) on 16 vCPUs, summing to 17 min.", "VASP, rVV10 single point with band energies (4 atoms, 13×13×13 k-mesh, bands at 107 k-points, spin-polarised): 1.7 min on 16 vCPUs (AMD EPYC).", "Together these used 11 vCPU-hours."]}}